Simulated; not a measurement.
{"formula": "YRh2Zn2", "space_group": "P4/mbm", "property": "plasma frequency and Fermi velocity", "method": {"name": "r²SCAN", "program": "The DFT code and BoltzTraP2 26.3.1", "known_error": "In our tests on 28 metals, its plasma frequencies missed the measured ones by 13% in the median and were mostly too high, most of all in the magnets Fe and FeSn, at 1.7 and 2.6 times the measured."}, "notes": ["BoltzTraP2 interpolated the bands from 140 irreducible k-points. The sums over the Fermi surface are at 300 K, without spin–orbit coupling. The plasma frequency is Drude's, unscreened. All electrons are taken to have one mean free path λ, which isn't calculated. Correlations that make electrons heavier are left out."], "structure": {"cell": {"a": 7.222, "c": 3.062}, "sites": [["Y", "2a", 0, 0, 0], ["Rh", "4h", 0.1762, 0.6762, 0.5], ["Zn", "4g", 0.3806, 0.8806, 0]], "relaxed_in": "r²SCAN", "starting_structure": "a calculated one from the Alexandria database"}, "values": {"plasma_frequency_eV": 3.99, "rms_fermi_velocity_1e5_m_per_s": 6.4, "resistivity_times_mean_free_path_1e-16_ohm_m2": 20.4, "lowest_plasma_frequency_eV": 3.01, "highest_plasma_frequency_eV": 4.4, "resistivity_times_mean_free_path_along_best_axis_1e-16_ohm_m2": 17.1, "resistivity_times_mean_free_path_along_worst_axis_1e-16_ohm_m2": 33.6}, "ground_state": {"method": "r²SCAN", "program": "dft", "energy_above_hull_meV_per_atom": 61, "magnetic_order": "none"}, "notes_on_the_results": {"notes": ["The plasma frequency is 4.40 eV in the ab plane and 3.01 along c, with a root mean square of 3.99. On their own k-mesh, these sums have 0.24 states per eV and atom at the Fermi level.", "The resistivity times λ is 17.1 × 10⁻¹⁶ Ω m² in the ab plane and 33.6 along c, with a harmonic mean of 20.4."]}, "run_times": {"this_property": ["r²SCAN single point with band energies (10 atoms, 288 k-points, bands at 60 k-points): 22 s on 4 vCPUs (AMD EPYC).", "r²SCAN single point with band energies, 2 runs (10 atoms, 288 k-points): 10 s (bands at 140 k-points) and 13 s (bands at 320 k-points) on 16 vCPUs (AMD EPYC).", "BoltzTraP2, band interpolation and Boltzmann transport, 2 runs (10 atoms, 7 bands): 4 s (140 irreducible k-points) and 5 s (60 irreducible k-points) on 4 vCPUs (AMD EPYC).", "Together these used 8.2 vCPU-minutes."]}}